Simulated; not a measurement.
{"formula": "Mg3RhAu2In3", "space_group": "P-62m", "property": "phonon-limited electrical resistivity", "method": {"name": "Harmonic phonons and their coupling to the electrons by linear response in r²SCAN, without spin–orbit coupling, and then the Boltzmann equation, whose result our own script scales to the converged plasma energy", "program": "dft", "known_error": "In our tests it gave 0.35 to 1.6 times the measured resistivities of 37 compounds, and typically 0.85 times."}, "notes": ["The mesh of phonons stands for a supercell 13 Å wide. The electrons' smearing of 0.4 eV, with which the phonons were calculated, can hide a weak charge-density wave. For the sums over the Fermi surface, the phonons and their coupling were interpolated onto a much denser mesh.", "The resistivity that is given without an axis is the inverse of the conductivity's mean over directions, the mean free path is a mean too, and the plasma energy a root mean square.", "Spin–orbit coupling is left out, which may matter with Au.", "In our tests on 20 superconductors, λ in r²SCAN was typically 1.5 times the value inferred from experiment."], "caution": "Some of these results are doubtful; see the notes after them.", "structure": {"cell": {"a": 7.69, "c": 3.395}, "sites": [["Mg", "3f", 0.3836, 0, 0], ["Rh", "1a", 0, 0, 0], ["Au", "2d", "1/3", "2/3", 0.5], ["In", "3g", 0.7264, 0, 0.5]], "relaxed_in": "r²SCAN", "starting_structure": "a calculated one from the Alexandria database"}, "values": {"resistivity_300K_microohm_cm": 14, "resistivity_by_axis_300K_microohm_cm": {"a": 12, "c": 25}, "resistivity_rise_300K_percent_per_K": 0.35, "resistivity_77K_microohm_cm": 2.9, "resistivity_of_8nm_wire_along_best_of_three_axes_300K_microohm_cm": 27, "current_weighted_mean_free_path_300K_nm": 14, "drude_lifetime_300K_fs": 13, "electronic_thermal_conductivity_by_wiedemann_franz_300K_W_per_m_K": 51, "plasma_energy_eV": 5.1, "plasma_energy_by_axis_eV": {"a": 5.5, "c": 4.2}, "root_mean_square_fermi_speed_1e6_m_per_s": 0.85, "states_of_both_spins_at_fermi_level_per_eV_per_atom": 0.26, "electron_phonon_coupling_lambda": 0.32, "transport_electron_phonon_coupling": 0.32, "phonon_energy_below_which_half_of_the_transport_coupling_lies_meV": 8.2, "phonon_energy_below_which_half_of_the_resistivity_at_77K_lies_meV": 6.6}, "ground_state": {"method": "r²SCAN", "program": "dft", "energy_above_hull_meV_per_atom": 10, "magnetic_order": "none"}, "notes_on_the_results": {"notes": ["The density of states is averaged over much less than 0.1 eV, and a mean over that range differs from it.", "In μΩ cm, the resistivity is 1207 times the transport coupling, λ_tr, over the square of the plasma energy in eV, times 0.98 for how fully 300 K excites the phonons, and times 1.00 for the rest: the current favours the states that scatter least, and the bands change within kT of the Fermi level. The rise with temperature and the value at 77 K are by Ziman's formula, which at 77 K lay 10 to 80% above the full Boltzmann equation in our tests.", "The wire is a square one along a, the best of three directions at right angles, whose walls scatter every electron diffusely. Wires in other directions may differ: in our two tests on cubic metals, they gave up to 7% more in NiAl, and about twice as much in ReO₃.", "The mean free path isn't scaled to the converged plasma energy, and its convergence with the mesh for the Fermi surface wasn't checked. With an eighth of the points on the mesh for the Fermi surface, the resistivity comes out within 1%, and changes by up to 2% along single directions, and the wire's differs by under 1%. The full mesh's density of states is within 3% of the converged one. The phonons' own mesh wasn't refined."]}, "run_times": {"this_property": ["r²SCAN single point, 2 runs (9 atoms): 11 s (63 k-points) and 33 s (735 k-points) on 4 vCPUs (Intel Xeon).", "r²SCAN relaxation (9 atoms, 275 k-points, 5 steps): 35 s on 4 vCPUs (Intel Xeon).", "r²SCAN DFPT electron–phonon coupling with its ground state, Boltzmann resistivity and Eliashberg equations (9 atoms, 128 k-points, 16-point q-mesh, 3,456-point fine k- and q-mesh): 9.3 min on 60 vCPUs (Intel Xeon).", "Together these used 9.4 vCPU-hours."]}}